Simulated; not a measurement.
{"formula": "TiNb6Mo3", "space_group": "P2_1/m", "property": "plasma frequency and Fermi velocity", "method": {"name": "r²SCAN", "program": "The DFT code and BoltzTraP2 26.3.1", "known_error": "In our tests on 28 metals, its plasma frequencies missed the measured ones by 13% in the median and were mostly too high, most of all in the magnets Fe and FeSn, at 1.7 and 2.6 times the measured."}, "notes": ["BoltzTraP2 interpolated the bands from 9389 irreducible k-points. The sums over the Fermi surface are at 300 K, without spin–orbit coupling. The plasma frequency is Drude's, unscreened. All electrons are taken to have one mean free path λ, which isn't calculated. Correlations that make electrons heavier are left out."], "caution": "Some of these results are doubtful; see the notes after them.", "values": {"plasma_frequency_eV": 4.23, "rms_fermi_velocity_1e5_m_per_s": 3.54, "resistivity_times_mean_free_path_1e-16_ohm_m2": 11.1, "lowest_plasma_frequency_eV": 4.09, "highest_plasma_frequency_eV": 4.35, "resistivity_times_mean_free_path_along_best_axis_1e-16_ohm_m2": 10.5, "resistivity_times_mean_free_path_along_worst_axis_1e-16_ohm_m2": 11.8}, "structure": {"cell": {"a": 7.988, "b": 4.546, "c": 9.764, "beta": 105.21}, "sites": [["Ti", "2e", 0.0474, 0.25, 0.4039], ["Nb", "2e", 0.165, 0.25, 0.7066], ["Nb", "2e", 0.3544, 0.25, 0.2995], ["Nb", "2e", 0.5501, 0.25, 0.9018], ["Nb", "2e", 0.7378, 0.25, 0.4927], ["Nb", "2e", 0.8562, 0.25, 0.7909], ["Nb", "2e", 0.9433, 0.25, 0.0971], ["Mo", "2e", 0.2491, 0.25, 0.0026], ["Mo", "2e", 0.4502, 0.25, 0.6003], ["Mo", "2e", 0.6499, 0.25, 0.1987]], "relaxed_in": "r²SCAN", "starting_structure": "a calculated one from the Alexandria database"}, "ground_state": {"method": "r²SCAN", "program": "dft", "energy_above_hull_meV_per_atom": 19, "magnetic_order": "none"}, "notes_on_the_results": {"notes": ["The plasma frequency is 4.35 eV at 18° from c, 4.25 along b and 4.09 at 18° from the normal to the bc plane, with a root mean square of 4.23. On their own k-mesh, these sums have 0.94 states per eV and atom at the Fermi level.", "The resistivity times λ is 10.5 × 10⁻¹⁶ Ω m² along b, 11.0 at 17° from a and 11.8 at 17° from the normal to the ab plane, with a harmonic mean of 11.1.", "These figures aren't quite converged: between the two densest k-meshes that were used, the lowest, the middle and the highest plasma frequency differ by 0.13, 0.17 and 0.11 eV, and their root mean square by 3%."]}, "run_times": {"this_property": ["r²SCAN single point with band energies, 29 runs (20 atoms, 140 k-points): from 25 s (bands at 63 k-points) to 2.2 min (bands at 670 k-points) on 16 vCPUs, summing to 26 min.", "BoltzTraP2, band interpolation and Boltzmann transport, 4 runs (20 atoms): from 3 s (18 bands, 63 irreducible k-points) to 12 s (18 bands, 1,260 irreducible k-points) on 4 vCPUs (Intel Xeon), summing to 25 s.", "BoltzTraP2, band interpolation and Boltzmann transport, 2 runs (20 atoms, 18 bands): 41 s (3,321 irreducible k-points) and 4.1 min (9,389 irreducible k-points) on 32 vCPUs.", "Together these used 9.6 vCPU-hours."]}}